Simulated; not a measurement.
{"fragment": "cyclo[CH(SiH)CHCHCHCH]", "formula": "SiC5H6", "face": "C54-TiSi₂(131)", "about": "Part of a network of reactions for the thermal atomic layer deposition of TiSi2 on itself. The slab was cut from the crystal at rev-vdW-DF2's lattice (a = 4.805, b = 8.267, c = 8.541 Å), and is 7.5 Å thick, with its lowest 50% of atoms held and Si and Ti outermost. In rev-vdW-DF2 its surface energy is 10% above that of the lowest face that was tried, (111), at chemical potentials midway between those of the film's equilibria with its two neighbouring solids. In rev-vdW-DF2's tests of this slab with Cl, CO and an adatom, a finer k-mesh than the energies' moved an energy of adsorption by up to 0.01 eV (0.8%), a wider cell (where the site was the same) by 0.008 eV (0.5%), and more held layers by 0.01 eV (0.7%), where the percentages are of those energies' mean size. By rev-vdW-DF2's static energies this ending would take up more Si even at the film's Si-poor limit, so a lone fragment here binds to a face that would probably be partly covered. The film is taken to be this form of the crystal, though it may grow in another, or be amorphous.", "method": "Plane-wave PAW DFT. rev-vdW-DF2 made the structures and vibrations, from starts that learned potentials proposed, and r²SCAN+rVV10, optB88-vdW and RPBE are single points on those structures. optB88-vdW is close kin to rev-vdW-DF2, so their agreement shows little, and RPBE has no dispersion, so it binds large fragments too weakly. A star marks what is adsorbed. Each fragment is alone in its cell on a clean face, where a film that grows is crowded and rough. Energies are electronic, with no zero-point energy unless they say so. The slab is Ti24Si48, with its lowest 36 atoms held, in a cell of 1.11 nm² by 25 Å, with a dipole correction. Its k-mesh is 2×2 shifted for structures and 3×3 shifted for energies, which are extrapolated from a Gaussian smearing of 0.2 eV. Each energy had a search for lower electronic states. rev-vdW-DF2's also tested for a magnet, and the other methods have spin only where it found one. Free molecules and solids were relaxed in rev-vdW-DF2 too, in cells and meshes of their own, and each method has one cutoff for them and the slab. Atoms count as bonded within 1.22 times the sum of their covalent radii plus 0.1 Å, and hollows of different stacking aren't told apart. Wavenumbers are with the slab held still, so by the reduced mass the stretch of a bond to one of its atoms is too low, by up to about half where that atom is much the lighter.", "search": "The learned potential PET-MAD relaxed 112 starts, which were made by docking it at random sites. It then tried 96 changes to the lowest. Another learned potential relaxed 144 more starts. DFT relaxed 5 of the proposed structures.", "known_errors": ["Against 9 binding energies of H, O and small molecules on Ru, Rh and Ir, derived from measurements, the mean absolute error was 0.33 eV (29% of the mean size) in rev-vdW-DF2, 0.49 (43%) in r²SCAN+rVV10, 0.33 (29%) in optB88-vdW and 0.29 (25%) in RPBE. In rev-vdW-DF2, all of them were too strong. RPBE's error is mostly that of NH₃ and two alkanes, which it binds too weakly or not at all. In rev-vdW-DF2, 7 differences between them of over 0.2 eV (0.61 on average) were 25% off, and 100% had the right sign. So rev-vdW-DF2 missed our pass mark (0.2 eV and 25%, with differences under 50% off and 85% right in sign). Trends between faces are barely tested. No measured case had a halogen, a precursor or a large ligand, or was on Mo or a compound.", "A random 75 early fragments were searched again, about three times as hard and from another seed. In rev-vdW-DF2 that found a state over 0.1 eV lower (3% of a mean formation energy) in 6 of them, by at most 0.8 eV. The larger ones among them had had about 50 to 65 starts on PET-MAD, where later ones have 112."], "first_starts_that_became_something_else_on_PET-MAD": {"[CH]1[CH][CH]2[SiH][CH]2[CH]1*": 15, "(Cp)* + SiH*": 12, "cyclo[CCHCH(SiH)CHCH]* + H*": 2}, "formation_energy_eV": {"reaction": "SiH4(g) + 5 CH4(g) → cyclo[CH(SiH)CHCHCHCH]* + 9 H2(g)", "rev-vdW-DF2": 3.88, "r²SCAN+rVV10": 4.51, "optB88-vdW": 3.98, "RPBE": 5.68, "range": "1.80 eV, 40% of their mean size (0.63 eV without RPBE)", "signs": "agree"}, "in_rev-vdW-DF2": {"bonded": "Si to 3 Si and 2 Ti; H to 1 Ti; C to 1 Ti", "bonds_to_the_slab_Å": {"Si1–Si(s)": [2.4, 2.46, 2.46], "Si1–Ti(s)": [2.63, 2.96], "H2–Ti(s)": [1.89], "C9–Ti(s)": [2.54]}, "own_bonds_Å": {"Si1–H2": 1.7, "Si1–C3": 2.0, "C3–C5": 1.47, "C5–C7": 1.37, "C7–C9": 1.45, "C3–C11": 1.49, "C9–C11": 1.39}, "bader_charge_e": -0.41, "bader_charges_e": {"Si1": 0.81, "C3": -0.51, "C5": -0.04, "C7": -0.03, "C9": -0.17, "C11": -0.15}, "work_function_eV": {"clean": 4.38, "with_it": 4.09}, "d_band_centre_of_the_bonded_atoms_when_clean_eV": 0.95, "largest_move_of_a_slab_atom_Å": 0.18, "wavenumbers_cm-1": "53 78 91 151 189 212 244 291 408 466 562 633 708 745 798 810 827 863 902 941 984 1023 1057 1088 1109 1223 1274 1344 1367 1400 1492 3049 3072 3117 3119 3137", "poses_and_their_eV_above_it_on_the_structures_mesh": [["Si to 3 Si and 2 Ti; H to 1 Ti; C to 1 Ti", 0.0], ["Si to 3 Si and 2 Ti; H to 1 Ti; C to 1 Ti", 0.08], ["Si to 3 Si and 2 Ti; H to 1 Ti; C to 1 Ti (×3)", 0.09]], "structure_Å": "Si1 0.00 0.00 1.10; H2 -0.51 -1.52 1.68; C3 0.61 0.44 2.96; H4 0.11 -0.28 3.61; C5 0.49 1.88 3.21; H6 -0.44 2.38 3.49; C7 1.68 2.49 2.90; H8 1.87 3.57 2.91; C9 2.64 1.49 2.52; H10 3.70 1.66 2.34; C11 2.03 0.24 2.59; H12 2.52 -0.73 2.51; Si(s) 1.21 -1.05 -0.69; Si(s) -1.79 0.24 -0.56; Si(s) 0.03 2.16 -0.07; Ti(s) 2.58 0.98 0.03; Ti(s) -1.00 -2.16 -0.02"}, "doubts": ["Some of these results are doubtful; see the notes after them."], "notes_on_the_results": {"doubts": ["In DFT 1 of its 5 starts didn't stay whole, and the lowest of those became (Cp)* + SiH*, so this minimum may be a high and short-lived one, whose energy is no guide to how strongly the face binds it."]}, "run_times": ["a search for a fragment's poses with the learned potential PET-MAD (84 atoms): 770 s on 16 vCPUs (Intel Xeon).", "relaxations with a learned potential, and not DFT (84 atoms): 26 s on one shared H100.", "rev-vdW-DF2 relaxation of a slab, 6 runs (72 to 84 atoms): 31 to 239 s each on 16 vCPUs (AMD EPYC, Intel Xeon).", "rev-vdW-DF2 single point on a slab, with a search for lower electronic states, 4 runs (72 to 84 atoms): 14 to 344 s each on 16 vCPUs (AMD EPYC, Intel Xeon).", "r²SCAN+rVV10 single point on a slab, with a search for lower electronic states, 2 runs (72 to 84 atoms): 104 to 200 s each on 16 vCPUs (AMD EPYC, Intel Xeon).", "optB88-vdW single point on a slab, with a search for lower electronic states, 2 runs (72 to 84 atoms): 31 to 96 s each on 16 vCPUs (AMD EPYC, Intel Xeon).", "RPBE single point on a slab, with a search for lower electronic states, 2 runs (72 to 84 atoms): 27 to 40 s each on 16 vCPUs (AMD EPYC, Intel Xeon).", "rev-vdW-DF2 force constants of an adsorbate by finite differences in the DFT code, 2 runs (84 atoms): 723 to 1,142 s each on 16 vCPUs (Intel Xeon)."]}